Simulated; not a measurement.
{"formula": "LiAgGa2Te4", "space_group": "I-4", "property": "lattice thermal conductivity", "of": {"temperature_K": 600}, "method": {"name": "the phonons' Boltzmann equation with three-phonon, four-phonon and isotope scattering, and wave-like tunnelling between branches, on forces from r²SCAN+rVV10", "program": "The DFT code, phono3py 4.13 and FourPhonon 1.3, with our own scripts for the force constants", "known_error": "In our tests near 300 K, some in PBEsol, crystals that were too anharmonic for this method or had imaginary modes came out at 0.3 to 4 times the measured value."}, "notes": ["The crystal is taken as perfectly ordered, and any mixing of its elements on one kind of site, as in a solid solution, would usually lower the conductivity, and greatly if their masses differ widely.", "Wavevectors q are in the reciprocal axes of the conventional cell.", "The values leave out spin–orbit coupling.", "The remaining notes are on the crystal's structure and ground state.", "r²SCAN+rVV10 puts Cu's and Ag's filled d levels too high, so such a compound's gap is typically 0.6 to 1.1 eV too narrow, and can close.", "With spin–orbit coupling a gap in r²SCAN+rVV10 is usually too narrow, so it needn't be nearer the real one than the gap without."], "caution": "Some of these results are doubtful; see the notes after them.", "structure": {"cell": {"a": 6.329, "c": 11.882}, "sites": [["Li", "2a", 0, 0, 0], ["Ag", "2c", 0, 0.5, 0.25], ["Ga", "2b", 0, 0, 0.5], ["Ga", "2d", 0, 0.5, 0.75], ["Te", "8g", 0.2333, 0.2536, 0.6229]], "relaxed_in": "r²SCAN+rVV10", "starting_structure": "a calculated one, made by putting other elements into a structure from the Materials Project or the Crystallography Open Database and relaxing it with the learned potential PET-OMat"}, "values": {"conductivity_W_per_m_K": null}, "ground_state": {"method": "r²SCAN+rVV10", "program": "dft", "energy_above_hull_meV_per_atom": 0, "magnetic_order": "none"}, "notes_on_the_results": {"notes": ["The conductivity isn't settled, since in displacements as large as thermal motion's at 600 K the cubic forces are 31.0% of the harmonic ones, and we trust force constants of the lattice at rest only up to 30%. Its phonons' widths are on average 5.8% of their frequencies. The fitted force constants give no imaginary phonon.", "The solution itself came to 1.09 W/(m K), as a mean over directions. That and the figures below may be far off, and count as no values. In our tests, crystals that were too anharmonic mostly came out at 0.4 to 0.9 times their measured conductivities, but CuI at 4 times. The force constants were fitted to the forces in 178 randomly displaced supercells, with Born charges found by perturbation theory with r²SCAN.", "By direction, the solution came to 1.11 W/(m K) in the plane of a and b, and 1.06 along c.", "The heat capacity is 1.37 MJ/(m³ K). In displacements as large as classical thermal motion's, the cubic forces are 31% of the harmonic ones. The strongest bonds set that figure, which says little of a loosely held atom. Over all the modes, most of which carry little heat, the phonons' widths are on average 5.8% of their frequencies, and would be 1.5% without four-phonon scattering. Four-phonon collisions make 35% of the scattering of those that carry the heat.", "Half of the heat is carried by phonons below 22 cm⁻¹, and nine tenths below 65, in a spectrum that reaches 338 and whose widest gap runs from 219 to 311. Half is carried by free paths of over 33 nm, in modes that hold 0.58% of the heat capacity. Half is carried by phonons that are faster than 1.5 km/s, and half by those that live longer than 18 ps. These medians follow whichever modes still carry the heat, so more scattering can raise them.", "By frequency, in steps of 10 cm⁻¹ from zero, the shares of the heat are 14, 30, 22, 11, 6, 5, 4, 2 and 2%, with 4% above 90. By branch, counted from the lowest at each wavevector, the first 6 carry 32, 29, 17, 2, 5 and 3%, and the other 18 together 12%.", "These are the 8 modes with the largest shares of the heat on this mesh of 1,210 wavevectors, each with its number of equivalent wavevectors, its frequency, speed and lifetime, and their joint share: branch 2 at q = (1/11, 0, 0), ×4, 10 cm⁻¹, 1.9 km/s, 120 ps, 4.6%; branch 3 at q = (1/11, 0, 0), ×4, 15 cm⁻¹, 3.1 km/s, 46 ps, 4.5%; branch 1 at q = (1/11, 0, 0), ×4, 8 cm⁻¹, 1.7 km/s, 140 ps, 4.1%; branch 1 at q = (1/11, 0, 1/5), ×8, 10 cm⁻¹, 1.3 km/s, 110 ps, 3.6%; branch 2 at q = (1/11, 0, 1/5), ×8, 15 cm⁻¹, 1.9 km/s, 43 ps, 2.9%; branch 3 at q = (1/11, 0, 1/5), ×8, 25 cm⁻¹, 3.1 km/s, 15 ps, 2.8%; branch 3 at q = (0, 0, 1/5), ×2, 17 cm⁻¹, 3.0 km/s, 48 ps, 2.7%; branch 3 at q = (1/11, 1/11, 0), ×4, 22 cm⁻¹, 3.1 km/s, 25 ps, 2.2%. The modes nearest Γ also stand for the longer waves that the mesh misses, so their shares, and those of the lowest frequencies, depend on the mesh. The four-phonon rates are sampled at random, so the lifetime and share of a mode that is scattered mostly that way can be far off.", "It would be 68% higher without four-phonon scattering, the same with one isotope of each element, and the same by relaxation times, which treat every collision as resisting the flow. Tunnelling between modes gives 9% of it, or 0.10 W/(m K), which is left out of the shares of the heat above. Our own correction for the longest sound waves, which phono3py's mesh samples poorly, gives 13% of the conductivity. In grains of 100 nm, whose walls scatter every phonon, it is 0.77 W/(m K), or 71% as much. That includes 0.10 W/(m K) of tunnelling, which was calculated again with the walls' scattering added to the modes' widths. Of the heat in those grains, tunnelling aside, half is carried below 29 cm⁻¹ and nine tenths below 75, and the lowest three branches carry 68%. With tunnelling, the conductivity within such a grain is 0.79 W/(m K) along a, 0.79 along b and 0.73 along c. Tunnelling isn't calculated again for the mean values without four-phonon scattering and with one isotope of each element, but is held at 0.10 W/(m K).", "By the fitted force constants, the lowest optical mode at Γ is 37 cm⁻¹, moving the atoms mostly perpendicular to c, with 59% of its kinetic energy on Te and 32% on Ag; and the lowest mode of the waves that double the cell, at q = (1/2, 0, 1/2), is 30 cm⁻¹, with 58% of its kinetic energy on Te, 25% on Ag and 16% on Ga. Under 40 cm⁻¹ the fit can be off by tens of cm⁻¹, and can hide a weak instability. A mode can be low because its atoms are heavy, so these shares needn't show which atom is held most loosely.", "At 600 K its phonons are strongly damped. Heat then also shifts their frequencies, which is left out, and can change the value by a third or more.", "A separate calculation of its harmonic spectrum, by frozen waves, found no imaginary mode at its own wavevectors."]}, "run_times": {"this_property": ["Drawing of randomly displaced supercells: 1 s on 4 vCPUs (AMD EPYC).", "r²SCAN+rVV10 single point, 162 runs: from 5 s (32 atoms, 2×2×2 k-mesh) to 36 s (40 atoms, 2×2×2 k-mesh) on 16 vCPUs, summing to 36 min.", "r²SCAN+rVV10 single point, 20 runs (24 atoms, 9 k-points): 20 to 31 s each on 4 vCPUs (Intel Xeon), summing to 7.9 min.", "r²SCAN DFPT permittivity and Born charges with their ground state (8 atoms, 75 k-points, 6×6×6 k-mesh for the density and further k-points of its own for the field's response): 38 s on 16 vCPUs (AMD EPYC).", "phono3py and FourPhonon, phonon Boltzmann transport with three-phonon scattering and randomly sampled four-phonon processes, after a fit of force constants to given forces (8 atoms, 1,210 three-phonon q-points): 2.7 min on 16 vCPUs (AMD EPYC).", "Together these used 11 vCPU-hours."]}}